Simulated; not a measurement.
{"formula": "Ca3InSb3", "space_group": "Pnma", "property": "spin–orbit splittings at the band edges", "method": {"name": "r²SCAN with spin–orbit coupling", "program": "dft", "known_error": "In our tests on 11 semiconductors with no atom heavier than tellurium, r²SCAN's split-off energies were typically 5% under the measured ones (in Carrier and Wei, arXiv:cond-mat/0403409), while its gaps are usually too narrow, and its spin splittings have had only one test against measurement (Sakano et al., arXiv:1205.3005)."}, "notes": ["The bands, and so the gap, were made self-consistent with spin–orbit coupling, with no atom moved.", "The crystal has an inversion, which with time reversal keeps every level twofold, so no band's spins are split.", "The remaining notes are on the crystal's structure and ground state.", "The ground state's band edges weren't searched for again with spin–orbit coupling, so its gap with that may be too wide. The ground state's two gaps alone don't show whether spin–orbit coupling has inverted the bands.", "With spin–orbit coupling a gap in r²SCAN+rVV10 is usually too narrow, unless the bands are inverted, so it needn't be nearer the real one than the gap without."], "caution": "Some of these results are doubtful; see the notes after them.", "values": {"r²SCAN_gap_without_the_coupling_eV": 0.45, "r²SCAN_gap_with_the_coupling_eV": 0.28, "valence_top_at": "Γ", "conduction_bottom_at": "Γ", "valence_spin_splitting_meV": 0, "valence_spin_splitting_coefficient_α_eV_Å": 0, "conduction_spin_splitting_meV": 0, "conduction_spin_splitting_coefficient_α_eV_Å": 0}, "structure": {"cell": {"a": 13.027, "b": 4.551, "c": 14.408}, "sites": [["Ca", "4c", 0.0558, 0.25, 0.1129], ["Ca", "4c", 0.2713, 0.25, 0.2817], ["Ca", "4c", 0.3447, 0.25, 0.0012], ["In", "4c", 0.0629, 0.25, 0.7009], ["Sb", "4c", 0.0487, 0.25, 0.3614], ["Sb", "4c", 0.115, 0.25, 0.8946], ["Sb", "4c", 0.2644, 0.25, 0.6204]], "relaxed_in": "r²SCAN+rVV10", "starting_structure": "a guess, made by putting other elements into another crystal's structure, and relaxing or resizing it with learned potentials"}, "ground_state": {"method": "r²SCAN+rVV10", "program": "dft", "energy_above_hull_meV_per_atom": 0, "magnetic_order": "none"}, "notes_on_the_results": {"notes": ["In so narrow a gap the coupling may have inverted the bands, which this calculation doesn't check.", "Without the coupling, the valence edge at Γ has three levels within 449 meV. With it, the second pair of levels there lies 225 meV lower than the first, and the third 727 meV lower. The closest fit to one threefold level has a split-off energy of 481 meV. That doesn't count as a value, since levels so far apart may be unrelated, and fit by chance.", "Without the coupling, the conduction edge isn't a threefold level that lies clear of the other bands, so it gets no split-off energy.", "The remaining notes are on the crystal's structure and ground state.", "In r²SCAN+rVV10, a gap as narrow as this crystal's is often half the real one, or less."]}, "run_times": {"this_property": ["r²SCAN single point (28 atoms, 12 k-points): 45 s on 4 vCPUs (Intel Xeon).", "r²SCAN single point (28 atoms, 60 k-points): 21 s on 16 vCPUs (Intel Xeon).", "r²SCAN single point with band energies, 2 runs (28 atoms, 32 k-points): 11 s (bands at 4 k-points) and 62 s (bands at 66 k-points) on 16 vCPUs.", "r²SCAN+SOC single point with band energies (28 atoms, 20 k-points, with a search for the band edges over many further k-points): 30 s on 16 vCPUs (AMD EPYC).", "Together these used 36 vCPU-minutes."]}}